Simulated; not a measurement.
{"formula": "CsPdH3", "space_group": "P6_3/mmc", "property": "Bader charges", "method": {"name": "r²SCAN, with Bader's analysis of the density", "program": "our DFT code", "known_error": "In our tests on over 100 crystals, our DFT code's and VASP's mean charges of an element differed by 0.01 e in the median, and by about 0.3 e at most, in perchlorates, where our DFT code's match a calculation with all the electrons."}, "notes": ["A Bader charge is not an oxidation state: in a salt it's usually smaller, and in an alloy it also counts how the atoms share the space.", "Our own script averages the atoms' charges, and gives any maximum of the density on a bond between two like atoms of a non-metal or metalloid to those atoms.", "Electrons between the atoms, as in an electride, count as an atom's unless the density has a maximum there."], "caution": "The crystal's structure or ground state is in some doubt; see the notes after the results.", "values": {"mean_charges_e": {"Cs": 0.78, "Pd": 0.04, "H": -0.28}, "mean_basin_volumes_Å3": {"Cs": 41.3, "Pd": 20.8, "H": 9.5}}, "structure": {"cell": {"a": 6.314, "c": 5.259}, "sites": [["Cs", "2c", "1/3", "2/3", 0.25], ["Pd", "2a", 0, 0, 0], ["H", "6h", 0.8872, 0.7744, 0.25]], "relaxed_in": "r²SCAN", "starting_structure": "a calculated one, made by putting other elements into a structure from the Materials Project or the Crystallography Open Database and relaxing it with the learned potential PET-OMat"}, "ground_state": {"method": "r²SCAN", "program": "our DFT code", "energy_above_hull_meV_per_atom": 34, "magnetic_order": "none"}, "notes_on_the_results": {"notes": ["The remaining notes are on the crystal's structure and ground state.", "The ground state's bands, in r²SCAN, touch or overlap only slightly, and that functional can close a real gap."]}, "run_times": {"this_property": ["Our DFT code, r²SCAN single point with Bader charges (10 atoms, 640 k-points): 21 s on 4 vCPUs (Intel Xeon)."]}}